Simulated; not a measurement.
{"formula": "Mg5In2Ga", "space_group": "I4/mmm", "property": "optical response and colour of a metal", "method": {"name": "r²SCAN", "program": "dft", "known_error": "In our tests on 21 metals, its reflectance near 633 nm missed the measured one by 4 percentage points in the median, but by 19 to 28 in copper, TiN and AuAl₂, and in an earlier test by 38 in VN."}, "notes": ["The spectrum is that of independent particles, without local fields or spin–orbit coupling. The free electrons' damping isn't calculated, but taken as 0.1 eV. The transitions between bands are smeared by 0.1 eV, and their lifetimes, which would smooth peaks and dips, are left out.", "A reflectance is a flat surface's at normal incidence, and the colour is that of its mirror reflection in daylight. They and ε are means over polarisations. The film is free-standing and has that mean ε, and the sunlight is AM1.5G. The sphere is far smaller than the wavelength, and a value for a range is a mean over photon energy.", "The lowest plasmon is taken as the first energy at which ε₁ rises through zero with an ε₂ under 2, or under 5 if that zero is sharp. The strongest peak of energy loss can lie far higher. Over 8 eV ε₁ often grazes zero, so the plasmon can be many eV wide, and another zero could have counted. Its energy hasn't been tested against measurement."], "structure": {"cell": {"a": 4.47, "c": 17.186}, "sites": [["Mg", "2a", 0, 0, 0], ["Mg", "8g", 0, 0.5, 0.1197], ["In", "4e", 0, 0, 0.2479], ["Ga", "2b", 0, 0, 0.5]], "relaxed_in": "r²SCAN", "starting_structure": "a calculated one from the Alexandria database"}, "values": {"unscreened_plasma_energy_of_free_electrons_eV": 7.53, "least_unscreened_plasma_energy_over_polarisations_eV": 6.85, "polarisation_of_plasmon_and_onset": "across c", "lowest_plasmon_eV": 11.79, "interband_onset_eV": null, "reflectance_percent": {"450 nm": 84, "550 nm": 84, "633 nm": 84, "650 nm": 83}, "permittivity_at_633_nm": {"ε1": -34, "ε2": 23}, "interband_ε2": {"0.5 eV": 135, "0.75 eV": 80, "1 eV": 38, "1.25 eV": 48, "1.5 eV": 45, "2 eV": 21, "3 eV": 6.7, "5 eV": 1.2}, "plasmonic_quality_−ε1/ε2_at_633_nm": 1.5, "colour_CIELAB": {"L*": 93, "a*": 0, "b*": 0, "C*": 0}, "sunlight_absorbed_by_an_opaque_piece_percent": 16, "daylight_through_a_10_nm_film_percent": 15, "width_of_hyperbolic_range_eV": 0.0, "absorption_of_a_small_sphere_in_water_um2_per_um3": {"400 to 700 nm": 6.0, "700 to 1350 nm": 1.9}, "mean_interband_ε2_from_800_to_2500_nm": 63}, "ground_state": {"method": "r²SCAN", "program": "dft", "energy_above_hull_meV_per_atom": 47, "magnetic_order": "none"}, "notes_on_the_results": {"notes": ["The free electrons' plasma energy is 7.53 eV (7.8 across c and 6.9 along c). The plasmon is given for light polarised across c, where the crystal conducts best. With the transitions between bands, the lowest plasmon lies at 11.79 eV, where that polarisation's ε₁ rises through zero and ε₂, with the free electrons' part, is 0.08.", "Up to 8 eV, the mean ε₂ of the transitions between bands has a local peak of 59 at 1.4 eV. For light polarised across c, the ε₂ of the transitions between bands is already over 1 at 0.3 eV, the lowest energy that is looked at, so no onset is given. A clear window, in which it stays under 1 just above the plasmon, is looked for only where the plasmon lies under 5 eV.", "At 633 nm, depending on the polarisation, it reflects 85% across c and 81% along c, a contrast of 4 points.", "The absorption of a small sphere of it in water has no strong, clear peak between 0.5 and 5 eV, but rises to 113 μm² per μm³ by 5 eV. The sphere's plasmon needs ε₁ near −3.5 and a small ε₂."]}, "run_times": {"this_property": ["r²SCAN single point with independent-particle optics (8 atoms, 400 k-points, 200-point k-mesh for the optics, 97 bands, k·p interpolation between the k-points): 63 s on 4 vCPUs (AMD EPYC)."]}}